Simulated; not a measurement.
{"formula": "SbH4PO4F6", "space_group": "C2/c", "property": "effective masses", "method": {"name": "r²SCAN+rVV10 without spin–orbit coupling or phonons, as the bare bands' conductivity masses, averaged over each edge's carriers at 300 K", "program": "The DFT code and BoltzTraP2 26.3.1"}, "notes": ["A carrier's mass is the harmonic mean over directions.", "The distance to the next band is the least at one k-point, among the states within 0.1 eV of the edge.", "A density-of-states mass gives the effective density of states at 300 K, and can lie under the conductivity mass where a band isn't parabolic.", "Coordinates of k are in the reciprocal axes of the conventional cell.", "The remaining notes are on the crystal's structure and ground state.", "In a crystal of molecules, the gap in r²SCAN+rVV10 was typically 35 to 45% narrower than by G₀W₀ in our tests."], "caution": "Some of these results are doubtful; see the notes after them.", "structure": {"cell": {"a": 6.625, "b": 7.617, "c": 14.058, "beta": 95.48}, "sites": [["Sb", "4a", 0, 0, 0], ["H", "8f", 0.0454, 0.4519, 0.1059], ["H", "8f", 0.1995, 0.2085, 0.6925], ["P", "4e", 0, 0.3719, 0.25], ["O", "8f", 0.0144, 0.4981, 0.6667], ["O", "8f", 0.1807, 0.2454, 0.2687], ["F", "8f", 0.0162, 0.1096, 0.6225], ["F", "8f", 0.0873, 0.2127, 0.0592], ["F", "8f", 0.2271, 0.4398, 0.5128]], "relaxed_in": "r²SCAN+rVV10", "starting_structure": "a calculated one from the Materials Project"}, "values": {"electron_mass_mₑ": 0.94, "electron_masses_by_direction_mₑ": {"normal to the bc plane": 0.87, "along b": 0.92, "along c": 1.0}, "electron_density_of_states_mass_mₑ": 0.91, "effective_density_of_conduction_states_at_300_K_per_cm3": 2.2e+19, "conduction_bottom_at": "Γ", "distance_to_the_next_conduction_band_eV": 0.16, "hole_mass_mₑ": 18, "hole_masses_by_direction_mₑ": {"along b": 12, "at 7° from a": 16, "at 7° from the normal to the ab plane": 42}, "hole_density_of_states_mass_mₑ": 11, "effective_density_of_valence_states_at_300_K_per_cm3": 9.5e+20, "valence_top_at": "zone-boundary point k = (0, 1, 0)", "distance_to_the_next_valence_band_eV": 0.0}, "ground_state": {"method": "r²SCAN+rVV10", "program": "dft", "energy_above_hull_meV_per_atom": 0, "magnetic_order": "none"}, "notes_on_the_results": {"on_the_method": {"known_error": "We have no test on crystals of molecules or on bands as narrow as its holes', whose masses depend strongly on the functional, and whose real carriers often hop as small polarons."}}, "run_times": {"this_property": ["r²SCAN+rVV10 single point with band energies, 6 runs (32 atoms, 32 k-points): from 5 s (bands at 12 k-points) to 32 s (bands at 320 k-points) on 16 vCPUs, summing to 1.9 min.", "BoltzTraP2, band interpolation and Boltzmann transport (32 atoms, 6 bands, 324 irreducible k-points): 13 s on 4 vCPUs (Intel Xeon).", "Together these used 31 vCPU-minutes."]}}